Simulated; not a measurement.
{"material": "amorphous SrTiO₃", "defect": "Ga in place of Ti", "method": "These results are calculated by density functional theory, in the hybrid HSE06 unless a key names another functional. The film is modelled by 6 periodic cells, with no surface, which were chosen from 8 for a low energy and a wide gap. First the learned potential PET-MAD-S 1.6 quenched them from the melt at about 60 K/ps, with springs to keep hot anions from pairing. r²SCAN then aged each by keeping whichever of over 100 local disturbances lowered it, and r²SCAN+rVV10 relaxed it to zero stress. Plain r²SCAN then relaxed its atoms once more. Each site is a random Ti atom of a cell. The film only relaxes about the defect, and isn't melted or annealed with it, so an impurity that was there during growth may be bonded otherwise. Our plane-wave PAW DFT code relaxed each charge at fixed volume and spin, first in r²SCAN (500 eV) from distorted starts and from the neighbouring charges' structures, and then in HSE06 (450 eV) from the best of those, at Γ. Spin–orbit coupling and zero-point motion are left out. Charged cells have Kumagai and Oba's correction, and vertical levels that of Gake et al., both in our own code, with the film's dielectric constants from perturbation theory in r²SCAN, at Γ in one to three of its cells.", "known_error": "In our tests, mostly on vacancies, H and main-group guests in oxides and nitrides, a site's thermodynamic level in HSE06 moved by 0.05 eV in VASP at the same structures (root mean square), by 0.2 in a cell four times as large, and by 0.2 with 60% more starts, which moved a mean of six sites by 0.1. Most hardly moved, and a few by 1 eV or more. Those starts moved HSE06's vertical levels by 0.4 eV, and formation energies in both HSE06 and r²SCAN by 0.2, apart from two sites in Si₃N₄. Where we compared them, HSE06's gaps of such cells lay from about 1.5 eV under measured ones (SiO₂ and AlN) to about 1 over (Nb₂O₅), so whether a level near an edge is in a real film's gap isn't settled.", "check_against_measurements": "In HSE06, eleven vertical levels in amorphous oxides were 0.9 eV from measured absorption, photoemission and detrapping energies (root mean square), which misses our bar of 0.6, though an absorption also has the attraction that these leave out. The error in a change was 1.2 eV, against 2.1 for predicting none. HSE06's thermodynamic levels in two silicate glasses failed against redox potentials in melts: under 80% of pairs were in order, and changes were worse than predicting none. A melt compensates each charge and these cells don't, and the errors follow the defect's charge, by about 1 eV for each unit.", "definitions": "A level is the Fermi level at which two relaxed charges are equal in energy, whatever barrier lies between them. A vertical level keeps the atoms of its first charge, and has no attraction between electron and hole. Each method's edges are its own highest filled and lowest empty levels of the same cell with nothing added. They can be tail states, and they and the film's own traps can lie on the miscoordinated atoms that a fast quench leaves. U is the level at which a charge gains an electron less that at which it loses one. It is given only at sites where every carrier is on or beside the defect, and the spin on the Ga changes in both steps with no bond between anions made or broken, so its mean needn't be the difference of the mean levels. A carrier counts as spread if under about half of it lies in a sphere of 15 atoms' volume. So small a cell can't hold a shallow, hydrogen-like state. A state with no unpaired electron is spin-restricted. Each method has its own state of each charge, which is the lowest that it found, except that one with a spread carrier has to be 0.7 eV lower to count, and one with a carrier trapped elsewhere 0.5 eV. Charges that weren't tried can be lower, as the film itself can trap further carriers. A bond is any contact within 0.45 Å of the covalent radii's sum that no third atom bridges at over 80°. Formation energies have the Fermi level at the method's own valence edge, and exchange atoms with α-Ga and ω-Ti. They leave out what the glass itself gained, where undoing the defect shows a gain. If the Ga held all the change, its formal valence would be the charge plus 4. An atom's spin or share is that in its Voronoi cell.", "charges_tried": ["0", "−1", "−2", "−3"], "site": "2 of 6", "place_angstrom": [5.41, 0.78, 6.79], "bonds_of_the_Ti_that_was_there_in_r2scan": "O at 1.78, O at 1.88, O at 1.93, O at 1.96, O at 2.18, O at 2.37 Å", "the_host_cells_atoms_by_number_of_bonds_in_r2scan": {"O": {"3": 7, "4": 38, "5": 17, "6": 1}, "Sr": {"6": 3, "7": 11, "8": 7}, "Ti": {"5": 13, "6": 8}}, "structure_before_relaxing_made_from_the_r2scan_host": {"lattice_angstrom": [[11.534, 0.091, -0.098], [0.096, 11.229, 0.126], [-0.103, 0.135, 11.488]], "positions_angstrom": {"O1": [8.38, 7.95, 10.13], "O2": [4.61, 2.37, 6.83], "O3": [7.2, 2.28, 3.67], "O4": [6.76, 10.89, 2.74], "O5": [7.69, 5.24, 9.97], "O6": [11.36, -0.36, 6.58], "O7": [10.7, 9.31, 10.95], "O8": [5.67, 4.85, 3.62], "O9": [4.94, 5.02, 6.46], "O10": [11.54, 4.86, 2.62], "O11": [4.14, 9.87, 1.78], "O12": [8.51, 5.2, 7.33], "O13": [3.15, 4.48, 2.19], "O14": [4.56, 5.57, 9.33], "O15": [10.23, 6.51, 8.68], "O16": [1.41, 1.75, 7.36], "O17": [5.02, 7.64, 6.05], "O18": [3.76, 7.0, 0.78], "O19": [5.46, 4.65, 0.82], "O20": [0.33, 8.1, 3.6], "O21": [6.53, 7.17, 8.21], "O22": [9.81, 6.85, 0.97], "O23": [11.4, 7.83, 6.53], "O24": [1.62, 9.09, 1.48], "O25": [8.96, 10.91, 8.82], "O26": [3.19, 9.41, 5.49], "O27": [11.47, 4.99, 6.57], "O28": [7.62, 8.98, 4.73], "O29": [4.01, 6.8, 3.72], "O30": [1.6, 4.91, 4.54], "O31": [1.08, 2.58, 1.64], "O32": [8.16, 2.4, 9.45], "O33": [10.43, 3.26, 4.6], "O34": [7.47, 1.26, 6.22], "O35": [4.3, 1.91, 1.58], "O36": [8.81, 4.68, 2.22], "O37": [8.95, 0.12, 3.73], "O38": [-1.6, 1.86, 7.68], "O39": [2.69, 11.01, 11.24], "O40": [9.75, 9.31, 2.16], "O41": [7.08, 6.46, 5.16], "O42": [8.62, 1.1, 1.15], "O43": [3.93, 11.09, 7.53], "O44": [9.85, 6.05, 4.87], "O45": [2.6, 3.55, 10.88], "O46": [1.91, 8.58, 10.61], "O47": [6.22, 7.1, 2.01], "O48": [0.29, 2.51, 9.98], "O49": [0.62, 5.16, 0.01], "O50": [7.99, 9.84, 0.37], "O51": [10.23, 3.5, 0.21], "O52": [2.38, 2.31, 4.07], "O53": [5.19, 2.52, 10.67], "O54": [3.86, 8.23, 8.31], "O55": [6.14, 9.72, 6.91], "O56": [5.38, 0.42, 4.87], "O57": [0.51, 10.89, 3.69], "O58": [8.76, 8.02, 7.04], "O59": [0.46, 11.06, 9.52], "O60": [2.68, 6.05, 7.46], "O61": [5.0, 9.24, 10.86], "O62": [0.21, 11.08, 0.99], "O63": [6.3, 0.81, 8.45], "Sr64": [5.18, 9.21, 3.76], "Sr65": [6.05, 3.64, 8.62], "Sr66": [1.92, 0.25, 5.49], "Sr67": [8.41, 7.09, 3.1], "Sr68": [1.54, 6.69, 1.9], "Sr69": [2.83, 1.34, 9.32], "Sr70": [2.33, 0.44, 1.95], "Sr71": [2.2, 6.3, 9.93], "Sr72": [10.47, 1.81, 2.69], "Sr73": [7.65, 3.33, 0.41], "Sr74": [10.14, 9.52, 5.13], "Sr75": [10.64, 9.05, 8.55], "Sr76": [5.95, 6.85, 10.92], "Sr77": [9.91, 0.92, 10.69], "Sr78": [8.11, 4.1, 5.07], "Sr79": [2.45, 3.83, 6.55], "Sr80": [1.92, 7.34, 5.42], "Sr81": [4.8, 2.63, 3.85], "Sr82": [10.02, 4.0, 8.96], "Sr83": [5.58, 0.08, 0.41], "Sr84": [6.84, 9.65, 9.26], "Ti85": [10.31, 6.44, 6.81], "Ti86": [1.03, 10.15, 11.15], "Ti87": [4.27, 9.33, 6.96], "Ti88": [4.43, 6.47, 7.77], "Ti89": [-0.35, 4.73, 4.76], "Ti90": [0.15, 9.56, 2.52], "Ti91": [4.87, 5.97, 2.19], "Ti92": [7.12, 8.12, 6.22], "Ti93": [3.61, 8.89, 0.33], "Ti94": [4.18, 3.4, 11.87], "Ti95": [9.34, 8.48, 0.13], "Ti96": [8.18, 6.44, 8.71], "Ti97": [11.46, 0.96, 7.76], "Ti98": [0.76, 3.48, 11.42], "Ti99": [7.25, 0.69, 4.36], "Ti100": [10.25, 5.04, 1.25], "Ti101": [8.2, 1.19, 8.06], "Ti102": [8.43, 10.74, 2.06], "Ti103": [5.31, 6.03, 5.0], "Ti104": [1.8, 3.7, 3.04], "Ga105": [5.41, 0.78, 6.79]}}, "gap_in_hse06_ev": 5.0, "gap_in_r2scan_ev": 3.65, "levels": [{"charges": "0/−1", "above_valence_edge_in_hse06_ev": 0.97, "below_conduction_edge_in_hse06_ev": 4.03, "above_valence_edge_in_r2scan_ev": 0.28, "notes_on_hse06": ["Here the spin changes on the atoms beside the Ga, and hardly on the Ga itself."]}, {"charges": "−1/−2", "above_valence_edge_in_hse06_ev": 4.37, "below_conduction_edge_in_hse06_ev": 0.64, "above_valence_edge_in_r2scan_ev": 3.74, "notes_on_hse06": ["Here a carrier lies mainly on the film's atoms beyond the defect's first neighbours at charge −2, in a trap that the film has anyway or that the defect made."]}, {"charges": "−2/−3", "above_valence_edge_in_hse06_ev": 5.31, "below_conduction_edge_in_hse06_ev": -0.3, "above_valence_edge_in_r2scan_ev": 4.32, "notes_on_hse06": ["Here it lies above the conduction edge, so charge −3 is at best metastable.", "Here a carrier lies mainly on the film's atoms beyond the defect's first neighbours at charge −2, in a trap that the film has anyway or that the defect made."]}], "vertical_levels": [{"from_charge": "0", "to_charge": "−1", "above_valence_edge_in_hse06_ev": 2.63, "below_conduction_edge_in_hse06_ev": 2.37}, {"from_charge": "−3", "to_charge": "−2", "above_valence_edge_in_hse06_ev": 2.85, "below_conduction_edge_in_hse06_ev": 2.15}], "states_in_hse06": [{"charge": "0", "unpaired_electrons": 1, "carriers": "on or beside the defect", "lowest_of_the_charges_tried_at_fermi_levels": "below 0.97 eV", "formation_energy_in_r2scan_ev": 6.29, "bonds_of_the_added_Ga": "O at 1.81, O at 1.84, O at 1.89, O at 2.03, O at 2.28 Å", "atoms_with_most_spin": [{"atom": "O2", "spin": 0.88, "from_the_added_atom_angstrom": 2.0, "bonds": "Ga at 2.03, Sr at 2.56, Sr at 2.78, Sr at 3.01 Å"}], "other_minima": [{"uncorrected_energy_over_this_in_hse06_ev": 0.11, "unpaired_electrons": 1, "carriers": "some trapped elsewhere in the film"}], "unpaired_electrons_tried_in_either_method": [1], "starts": {"HSE06": 3, "r²SCAN": 9}, "largest_force_ev_per_angstrom": 0.03, "relaxed_positions_of_atoms_that_moved_over_0.15_angstrom": {"O2": [4.29, 2.32, 6.97], "O34": [7.8, 1.49, 6.09], "O56": [5.49, 0.51, 4.94], "O63": [6.38, 0.87, 8.25], "Sr79": [2.26, 3.82, 6.55], "Ti99": [7.35, 0.82, 4.39], "Ga105": [5.37, 0.61, 6.78]}}, {"charge": "−1", "unpaired_electrons": 0, "lowest_of_the_charges_tried_at_fermi_levels": "above 0.97 eV and below 4.37 eV", "formation_energy_in_r2scan_ev": 6.57, "correction_included_in_hse06_ev": 0.15, "bonds_of_the_added_Ga": "O at 1.82, O at 1.84, O at 1.86, O at 1.88 Å", "unpaired_electrons_tried_in_either_method": [0], "starts": {"HSE06": 1, "r²SCAN": 9}, "largest_force_ev_per_angstrom": 0.035, "relaxed_positions_of_atoms_that_moved_over_0.15_angstrom": {"O2": [4.2, 2.46, 7.48], "O28": [7.62, 8.77, 4.67], "O34": [7.86, 1.6, 6.16], "O38": [-1.53, 1.89, 7.81], "O41": [7.06, 6.29, 5.19], "O43": [3.85, 10.95, 7.59], "O50": [7.95, 9.79, 0.51], "O55": [6.18, 9.55, 6.84], "O56": [5.45, 0.72, 5.15], "O63": [6.37, 0.81, 8.25], "Sr67": [8.34, 6.95, 3.1], "Sr78": [8.23, 4.0, 5.24], "Ti99": [7.31, 0.87, 4.54], "Ga105": [5.07, 0.95, 6.95]}}, {"charge": "−2", "unpaired_electrons": 1, "carriers": "some trapped elsewhere in the film", "lowest_of_the_charges_tried_at_fermi_levels": "above 4.37 eV", "formation_energy_in_r2scan_ev": 10.31, "correction_included_in_hse06_ev": 0.43, "bonds_of_the_added_Ga": "O at 1.82, O at 1.84, O at 1.86, O at 1.87 Å", "atoms_with_most_spin": [{"atom": "Ti91", "spin": 0.83, "from_the_added_atom_angstrom": 6.8, "bonds": "O at 1.82, O at 2.04, O at 2.04, O at 2.09, O at 2.23, O at 2.28 Å"}], "other_minima": [{"uncorrected_energy_over_this_in_hse06_ev": 0.34, "unpaired_electrons": 1}, {"uncorrected_energy_over_this_in_hse06_ev": 1.02, "unpaired_electrons": 1, "carriers": "on or beside the defect"}], "unpaired_electrons_tried_in_either_method": [1], "starts": {"HSE06": 3, "r²SCAN": 13}, "largest_force_ev_per_angstrom": 0.019, "relaxed_positions_of_atoms_that_moved_over_0.15_angstrom": {"O2": [4.22, 2.48, 7.46], "O18": [3.7, 7.05, 0.62], "O19": [5.51, 4.52, 0.76], "O28": [7.64, 8.83, 4.68], "O34": [7.87, 1.62, 6.15], "O38": [-1.52, 1.89, 7.82], "O55": [6.19, 9.6, 6.84], "O56": [5.47, 0.73, 5.13], "O63": [6.37, 0.82, 8.23], "Sr64": [5.21, 9.05, 3.64], "Sr68": [1.7, 6.71, 2.05], "Sr81": [4.84, 2.59, 3.69], "Ti99": [7.33, 0.86, 4.55], "Ga105": [5.08, 0.96, 6.94]}}, {"charge": "−3", "unpaired_electrons": 0, "carriers": "on or beside the defect", "formation_energy_in_r2scan_ev": 14.63, "correction_included_in_hse06_ev": 1.11, "bonds_of_the_added_Ga": "O at 1.92, O at 2.00, O at 2.02, Sr at 3.24 Å", "other_minima": [{"uncorrected_energy_over_this_in_hse06_ev": -0.38, "unpaired_electrons": 2, "carriers": "some away from the defect"}, {"uncorrected_energy_over_this_in_hse06_ev": -0.39, "unpaired_electrons": 2, "carriers": "some trapped elsewhere in the film"}], "unpaired_electrons_tried_in_either_method": [0, 2], "starts": {"HSE06": 4, "r²SCAN": 21}, "largest_force_ev_per_angstrom": 0.033, "relaxed_positions_of_atoms_that_moved_over_0.15_angstrom": {"O2": [3.93, 2.73, 8.15], "O3": [7.39, 2.36, 3.55], "O4": [6.92, 10.09, 2.11], "O6": [11.21, -0.39, 6.46], "O7": [10.92, 8.92, 10.77], "O8": [5.52, 4.77, 3.63], "O14": [4.55, 5.8, 9.41], "O16": [1.25, 1.71, 7.27], "O22": [9.65, 6.74, 0.88], "O25": [8.85, 10.97, 8.65], "O26": [3.29, 9.53, 5.42], "O28": [7.7, 8.75, 4.69], "O34": [7.89, 1.62, 6.09], "O37": [8.91, -0.01, 3.58], "O38": [-1.56, 1.92, 7.84], "O40": [9.81, 9.14, 2.05], "O41": [7.03, 6.29, 5.17], "O42": [8.47, 1.09, 1.09], "O43": [3.8, 11.1, 7.62], "O46": [2.06, 8.61, 10.53], "O50": [8.53, 9.99, -0.01], "O53": [5.36, 2.57, 10.93], "O54": [4.02, 8.38, 8.23], "O55": [6.24, 9.6, 6.82], "O56": [5.84, 0.25, 4.24], "O60": [2.68, 6.21, 7.53], "O62": [0.08, 10.92, 0.88], "O63": [6.25, 1.01, 8.19], "Sr65": [5.92, 3.7, 8.83], "Sr68": [1.67, 6.67, 2.04], "Sr69": [2.55, 1.37, 9.35], "Sr72": [10.29, 1.86, 2.64], "Sr74": [10.11, 9.4, 5.03], "Sr75": [10.52, 9.08, 8.42], "Sr77": [9.78, 0.9, 10.6], "Sr78": [8.19, 4.02, 5.17], "Sr79": [2.43, 3.89, 6.75], "Sr81": [4.9, 2.44, 3.85], "Sr84": [6.79, 9.77, 9.15], "Ti87": [4.37, 9.55, 6.9], "Ti95": [9.47, 8.4, -0.03], "Ti97": [11.35, 0.9, 7.68], "Ti99": [7.47, 0.85, 4.45], "Ti101": [8.06, 1.3, 7.98], "Ti102": [8.52, 10.6, 1.87], "Ga105": [4.77, 1.49, 6.95]}}]}